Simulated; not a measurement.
{"formula": "Tl2PdCl4", "space_group": "P4/mmm", "property": "electronic permittivity and Born charges", "method": {"name": "HSE06 perturbation theory, with the ions held, on the structure from r²SCAN+rVV10", "program": "dft", "known_error": "In our tests of HSE06 on 19 crystals without moments, the electronic permittivity was typically 2% from the measured one, and at worst 35% too low."}, "notes": ["The indices and the reflectance, at normal incidence, hold well below the gap and above the vibrations, and the polarisability is by Clausius and Mossotti's relation. A single permittivity is a mean over directions, and the single index and the reflectance follow from the mean electronic permittivity. The principal indices are listed lowest first, and the birefringence is their spread.", "Tensors have x along a and y in the plane of a and b, and a Born tensor is that of the atom at its site's listed position, with a row for each direction of the field.", "The structure's stability wasn't tested in HSE06.", "The values leave out spin–orbit coupling."], "caution": "Some of these results are doubtful; see the notes after them.", "structure": {"cell": {"a": 7.081, "c": 4.136}, "sites": [["Tl", "2e", 0, 0.5, 0.5], ["Pd", "1a", 0, 0, 0], ["Cl", "4j", 0.2312, 0.2312, 0]], "relaxed_in": "r²SCAN+rVV10", "starting_structure": "a measured one from the Crystallography Open Database"}, "values": {"electronic_permittivity": 3.66, "refractive_index": 1.91, "principal_refractive_indices": [1.859, 1.939, 1.939], "birefringence": 0.08, "reflectance_below_the_gap": 0.098, "electronic_polarisability_Å3_per_formula_unit": 23.3, "electronic_permittivity_tensor": [[3.76, 0, 0], [0, 3.76, 0], [0, 0, 3.46]], "born_charges_e": [{"site": "Tl", "mean": 1.89, "tensor": [[1.07, 0, 0], [0, 2.38, 0], [0, 0, 2.21]]}, {"site": "Pd", "mean": 0.94, "tensor": [[1.38, 0, 0], [0, 1.38, 0], [0, 0, 0.07]]}, {"site": "Cl", "mean": -1.18, "tensor": [[-1.21, 0.03, 0], [0.03, -1.21, 0], [0, 0, -1.12]]}]}, "ground_state": {"method": "r²SCAN+rVV10", "program": "dft", "energy_above_hull_meV_per_atom": 11, "magnetic_order": "none"}, "notes_on_the_results": {"notes": ["Where the gap without exact exchange is narrow or closed, as it is here, HSE06's electronic permittivity can be far off.", "The remaining notes are on the crystal's structure and ground state.", "Its volume ends 6% smaller than in the measured structure from which it began, which is beyond the usual error.", "In our tests on compounds of Rh, Ir, Pd, Pt or Au with oxygen or a halogen, so narrow a gap in r²SCAN+rVV10 was typically 45 to 65% narrower than HSE06's, which may itself be too wide."]}, "run_times": {"this_property": ["HSE06 single point (7 atoms, 24 k-points): 11 s on 16 vCPUs (AMD EPYC).", "HSE06 DFPT permittivity and Born charges with their ground state (7 atoms, 24 k-points, further k-points of its own for the field's response): 34 s on 16 vCPUs (AMD EPYC).", "Together these used 12 vCPU-minutes."]}}